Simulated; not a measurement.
{"formula": "Y4Pd12Ga", "space_group": "Im-3m", "property": "Bader charges", "method": {"name": "r²SCAN, with Bader's analysis of the density", "program": "our DFT code", "known_error": "In our tests on over 100 crystals, our DFT code's and VASP's mean charges of an element differed by 0.01 e in the median, and by about 0.3 e at most, in perchlorates, where our DFT code's match a calculation with all the electrons."}, "notes": ["Sites are numbered by element in the order of the structure's list, and are given only where an element's atoms differ by 0.05 e or more.", "A Bader charge is not an oxidation state: in a salt it's usually smaller, and in an alloy it also counts how the atoms share the space.", "Our own script averages the atoms' charges, and gives any maximum of the density on a bond between two like atoms of a non-metal or metalloid to those atoms.", "Electrons between the atoms, as in an electride, count as an atom's unless the density has a maximum there."], "values": {"mean_charges_e": {"Y": 1.78, "Pd": -0.64, "Ga": 0.51}, "charges_of_unlike_sites_e": {"Pd1": -0.58, "Pd2": -0.69}, "mean_basin_volumes_Å3": {"Y": 13.9, "Pd": 19.0, "Ga": 11.6}}, "structure": {"cell": {"a": 8.392}, "sites": [["Y", "8c", 0.25, 0.25, 0.25], ["Pd", "12d", 0.25, 0, 0.5], ["Pd", "12e", 0.2859, 0, 0], ["Ga", "2a", 0, 0, 0]], "relaxed_in": "r²SCAN", "starting_structure": "a calculated one from the Alexandria database"}, "ground_state": {"method": "r²SCAN", "program": "our DFT code", "energy_above_hull_meV_per_atom": 0, "magnetic_order": "none"}, "run_times": {"this_property": ["Our DFT code, r²SCAN single point with Bader charges (17 atoms, 7×7×7 k-mesh): 28 s on 4 vCPUs (AMD EPYC)."]}}